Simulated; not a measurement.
{"formula": "PbS", "space_group": "I4/mmm", "property": "infrared spectrum", "method": {"name": "r²SCAN+rVV10, from the harmonic vibrations at Γ and the Born charges, with the response to a field in r²SCAN", "program": "dft", "known_error": "In our tests of r²SCAN on 200 measured infrared and Raman lines of 41 crystals, half of the frequencies were within 1.6% and nine in ten within 7%, soft ones worst, but no intensity was compared with a measurement."}, "notes": ["By symmetry, the optical modes are 2A1g + 2Eg, seen in Raman spectra alone; and A2u + Eu, seen in infrared spectra alone.", "Only a few kinds of bond are examined in naming a mode's motion, so it may also stretch others.", "The lines are at their harmonic, transverse frequencies. Stability away from Γ wasn't calculated. Intensities are areas, averaged over directions and for a mole of the formula as it's written. A relative one has the largest as 100, and is null where symmetry forbids the line. Brackets give the direction of the field that is absorbed. Only the main shares of the kinetic energy are given.", "The values leave out spin–orbit coupling.", "The remaining notes are on the crystal's structure and ground state.", "With spin–orbit coupling a gap in r²SCAN+rVV10 is usually too narrow, so it needn't be nearer the real one than the gap without."], "caution": "The crystal's structure or ground state is in some doubt; see the notes after the results.", "values": {"infrared_active_lines": 2, "strongest_line_cm-1": 54, "its_intensity_km_per_mol": 1420, "total_intensity_km_per_mol": 1543, "highest_polar_longitudinal_frequency_cm-1": 269, "lines": [{"frequency_cm-1": 31, "symmetry": "Eg", "relative_intensity": null, "raman_active": true, "kinetic_energy": "Pb 100%"}, {"frequency_cm-1": 54, "symmetry": "Eu (⊥ c)", "relative_intensity": 100, "raman_active": false, "kinetic_energy": "S 87%", "motion": "stretches Pb–S"}, {"frequency_cm-1": 78, "symmetry": "A1g", "relative_intensity": null, "raman_active": true, "kinetic_energy": "Pb 92%"}, {"frequency_cm-1": 150, "symmetry": "Eg", "relative_intensity": null, "raman_active": true, "kinetic_energy": "S 100%", "motion": "stretches Pb–S"}, {"frequency_cm-1": 227, "symmetry": "A1g", "relative_intensity": null, "raman_active": true, "kinetic_energy": "S 92%"}, {"frequency_cm-1": 236, "symmetry": "A2u (∥ c)", "relative_intensity": 9, "raman_active": false, "kinetic_energy": "S 87%"}]}, "measured": ["Measured on PbS (phase not stated): zone-centre LO phonon 26.3 meV (4.2 K, tunnel diode conductance).", "Measured on PbS (cubic, Fm-3m): zone-centre LO phonon 223 cm⁻¹.", "Measured on PbS (cubic, Fm-3m): zone-centre LO phonon 212 cm⁻¹."], "structure": {"cell": {"a": 4.184, "c": 13.014}, "sites": [["Pb", "4e", 0, 0, 0.1404], ["S", "4e", 0, 0, 0.3455]], "relaxed_in": "r²SCAN+rVV10", "starting_structure": "a calculated one from the Alexandria database"}, "ground_state": {"method": "r²SCAN+rVV10", "program": "dft", "energy_above_hull_meV_per_atom": 78, "magnetic_order": "none"}, "notes_on_the_results": {"notes": ["The Born charges, as means over directions and each element's atoms, are 3.62 for Pb and −3.62 for S. A line's dipole needn't follow from the mean Born charges, since their principal values run from 1.88 to 4.50 for Pb and from −4.50 to −1.88 for S.", "The remaining notes are on the crystal's structure and ground state.", "The crystal lies 78 meV per atom above another structure of this formula, a measured one (COD 9013402) in space group Fm-3m.", "Spin–orbit coupling narrows the gap in r²SCAN+rVV10 little, if at all. In our tests on such compounds of Pb, Bi or Po, that gap was typically 20 to 30% narrower than HSE06's, which may itself be too wide."]}, "run_times": {"this_property": ["r²SCAN+rVV10 finite-difference Γ-point phonons with their ground state (4 atoms, 147 k-points): 17 s on 16 vCPUs (Intel Xeon).", "r²SCAN DFPT permittivity and Born charges with their ground state (4 atoms, 147 k-points, 1,176-point k-mesh for the density and further k-points of its own for the field's response): 82 s on 4 vCPUs (Intel Xeon).", "Together these used 10 vCPU-minutes."]}}